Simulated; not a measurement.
{"formula": "SrAuSi3", "space_group": "I4mm", "property": "sound speeds, the Debye temperature, and rough estimates of the thermal conductivity", "method": {"name": "Christoffel's equation for sound, starting from the crystal as relaxed in LAK", "program": "VASP 6.6.1", "run_in": "LAK", "by_quantity": ["Debye temperature, longitudinal speed of sound, transverse speed of sound: LAK, from the elastic constants"], "in_general": "The elastic constants, from strained cells in the ground state's own method, give the speeds and the Debye temperature. Cahill's model gives the conductivity of a glass, and Slack's formula a rough one for the crystal, with no scattering calculated and the anharmonicity guessed from Poisson's ratio. In our test on 51 measured crystals, with r²SCAN's elastic constants, Slack's was typically off by a factor of 2.6, either way. The ground state's own program gives the stresses. Our own scripts fit the elastic constants to them, and apply the published formulas."}, "values": {"longitudinal_sound_speed_of_a_polycrystal_in_km/s": 4.87, "shear_sound_speed_of_a_polycrystal_in_km/s": 2.68, "Debye_mean_of_the_sound_speeds_in_km/s": 2.97, "highest_sound_speed_in_any_direction_in_km/s": 5.08, "lowest_sound_speed_in_any_direction_in_km/s": 2.35, "acoustic_impedance_of_a_polycrystal_in_MRayl": 30.4, "Debye_temperature_from_the_elastic_constants_in_K": 328, "least_lattice_thermal_conductivity_at_300_K_by_Cahill's_model_in_W/(m_K)": 0.72, "lattice_thermal_conductivity_at_300_K_by_Slack's_formula_in_W/(m_K)": null}, "structure": {"cell": {"a": 4.434, "c": 9.966}, "sites": [["Sr", "2a", 0, 0, 0], ["Au", "2a", 0, 0, 0.3664], ["Si", "2a", 0, 0, 0.6225], ["Si", "4b", 0, 0.5, 0.2421]], "relaxed_in": "LAK", "starting_structure": "a calculated one from the Materials Project"}, "notes_on_the_results": {"notes": ["Sound, from the elastic constants by VASP's LAK: in a polycrystal 4.87 km/s lengthwise and 2.68 in shear, from a bulk modulus of 88.0 GPa, a shear modulus of 45.0 GPa and a density of 6.25 g/cm³. Its acoustic impedance is 30.4 MRayl.", "The three waves' speeds in km/s are 4.65, 3.09 and 2.40 along a; 4.83, 3.09 and 3.09 along c. Over all directions they range from 2.35 to 5.08.", "Debye temperature: 328 K, from a mean speed of 2.97 km/s, which is over the single crystal's directions and weights the slowest waves most.", "Cahill's model gives 0.72 W/(m K) at 300 K for the conductivity that its lattice would have as a glass, which is roughly the least that it could have.", "In LAK it is a metal, whose electrons carry and scatter heat, so Slack's estimate is left out."]}, "run_times": {"this_calculation": ["The learned potential PET-OMat, finite-difference Hessian to precondition DFT's relaxation, 4 runs (5 atoms): 12 to 13 s each on 4 vCPUs (Intel Xeon), summing to 49 s.", "VASP, LAK relaxation in a fixed cell for the elastic constants, 2 runs (5 atoms, 15×15×15 k-mesh, 3 steps): 9.8 to 12 min each on 32 vCPUs (Intel Xeon).", "VASP, LAK relaxation in a fixed cell for the elastic constants, 2 runs (5 atoms, 15×15×15 k-mesh, 3 steps): 6.7 to 7.9 min each on 16 vCPUs (AMD EPYC).", "Together these used 15 vCPU-hours."]}}